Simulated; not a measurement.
{"formula": "TiCrMn2", "space_group": "P4/mmm", "property": "electric field gradients and quadrupole couplings", "method": {"name": "r²SCAN", "program": "dft", "known_error": "In our tests on 74 crystals, none a known magnet or with a U, 83 quadrupole couplings lay typically 10% from the measured ones, but small ones can be far off, and in four salts with nearly degenerate d orbitals Fe's Mössbauer splittings were mostly 1.6 to 3 times too large."}, "notes": ["The gradients are for atoms at rest. Vzz is the tensor's principal value of largest size. A coupling is the size of eQVzz/h, for the isotope's tabulated quadrupole moment Q (Stone, IAEA, INDC(NDS)-0833, 2021).", "The gradients are those of the magnetic state, whose order, uneven filling of the orbitals or slight distortion can give a site a gradient or an asymmetry that the structure's symmetry forbids. Where it makes a site's atoms differ, the largest is given. An NQR line leaves out the hyperfine field of that order, which would split it.", "The remaining notes are on the crystal's structure and ground state.", "r²SCAN puts the magnetic metals Cr, Fe and Co too low in energy beside many of their compounds, so one that has been made can seem unstable, most of all where that element is among its competing phases.", "r²SCAN can give a metal moments that are too large, or that the real one lacks, and can choose the wrong order.", "r²SCAN's large moments on Mn made several metals' volumes over 5% too large in our tests."], "caution": "Some of these results are doubtful; see the notes after them.", "structure": {"cell": {"a": 3.004, "c": 6.338}, "sites": [["Ti", "1a", 0, 0, 0], ["Cr", "1b", 0, 0, 0.5], ["Mn", "2h", 0.5, 0.5, 0.2606]], "relaxed_in": "r²SCAN", "starting_structure": "a calculated one from the Alexandria database"}, "values": {"sites": {"Ti": {"Vzz_1e21_V_per_m2": 1.51, "asymmetry": 0.0, "isotope": "49Ti", "quadrupole_coupling_size_MHz": 9.0, "highest_NQR_line_MHz": 1.93}, "Cr": {"Vzz_1e21_V_per_m2": -1.65, "asymmetry": 0.0, "isotope": "53Cr", "quadrupole_coupling_size_MHz": 5.99, "highest_NQR_line_MHz": 3.0}, "Mn": {"Vzz_1e21_V_per_m2": 0.26, "asymmetry": 0.0, "Vzz_axis": "along c", "isotope": "55Mn", "quadrupole_coupling_size_MHz": 2.09, "highest_NQR_line_MHz": 0.628}}}, "ground_state": {"method": "r²SCAN", "program": "dft", "energy_above_hull_meV_per_atom": 5, "magnetic_order": "ferrimagnetic"}, "notes_on_the_results": {"notes": ["By Löwdin's projections, Mn's d orbitals hold 5.71 electrons, and dxy + dx²−y² − (dxz + dyz)/2 − dz² is −0.01, with z along the axis of Vzz. These counts move charge from anions to cations, so they compare only between sites with like neighbours, and to about 0.03 electron. A positive imbalance makes Vzz more positive, but uneven p orbitals, which aren't counted, often outweigh it.", "At Ti and Cr, a coarser mesh of k-points may change the gradient by up to a quarter, or by 0.04 × 10²¹ V/m² where it is small."]}, "run_times": {"this_property": ["r²SCAN single point with electric field gradients, 2 runs (4 atoms, spin-polarised): 48 s (6,498 k-points) and 1.7 min (17,496 k-points) on 16 vCPUs (Intel Xeon).", "r²SCAN single point (4 atoms, 3,584 k-points, spin-polarised): 69 s on 4 vCPUs (Intel Xeon).", "Together these used 45 vCPU-minutes."]}}